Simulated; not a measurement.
{"series": "O on the dangling bonds in a stack of HfO₂/SiO₂ on Si₀.₇₅Ge₀.₂₅(001)", "what_changes": "the site", "about": "These values are gathered from the members' own records, and the series may have further members that aren't given here. A pair of members is compared in the methods that have both. The methods disagree on it if two put it in opposite orders, each by more than any stated margin, and it's otherwise too close to tell if one is within that margin. Signs are counted likewise. A percentage is null where the mean size is within the margin. Agreement between methods doesn't show that they're right.", "quantities": [{"quantity": "the binding energy against the free atoms or radicals, in eV, with the Fermi level at mid-gap in Si₀.₇₅Ge₀.₂₅", "methods_and_checks": ["Plane-wave PAW DFT, with waves that fade out about a cutoff of 510 eV and end at 561, the one k-point (¼, ¼, ¼) and 0.01 eV of Gaussian smearing. The meta-GGA r²SCAN and the screened hybrid HSE06 each relaxed all the atoms, at a fixed lattice. The learned potential PET-MAD proposed the forms. Each defect is in its lowest held charge, and a group such as OH is whole unless a note says otherwise. A layer's band edges are calculated apart, in the same functional on a k-mesh, and lined up by the potential at its inner atoms. They are the bulk material's, and lack a thin layer's confinement, though a monolayer's are those of the lone sheet. A crystal's have r²SCAN's shift from spin–orbit coupling, which nothing else has, and a glass's lie in the tails of its bands. Against 10 measured activation energies of H₂'s reaction with dangling bonds and of the H's loss, with zero-point terms, HSE06 was 0.35 eV off on average (16% of their size). That missed our marks, but beat predicting no change between like cases. The others' mean misses were: HISS 0.36 eV (17%), r²SCAN 0.39 eV (18%). At the Si and Ge of a channel, its barriers counted from H₂ in the gas were on average 0.33 eV too low (21%), and its energies to free an H atom 0.48 eV too high (18%). Some of the measured barriers count from H₂ dissolved in the oxide, which could move that first error by 0.1 eV (6%) either way. Those are all in Si, SiGe, SiC or SiO₂, and no other material's, passivant's or step's energy was checked. r²SCAN's anharmonic X–H stretches were on average 2.6% from 12 measured ones, some of them on free surfaces. That failed our check, as it did no better between like cases than predicting no change. Against 10 measured levels of dangling bonds at Si and SiC under SiO₂, HSE06 was 0.58 eV off on average (28% of the gap). That failed our check, as it did no better between like cases than predicting no change. On Si its +1/0 levels were on average 0.31 eV too low (28%), and its 0/−1 levels 0.13 eV too high (12%). On SiC those of a C adatom over a second-layer C, which may not be the measured centre, were 2.01 eV too high (62%). Against 46 measured levels of main-group defects in bulk crystals, placed in the middle of such stacks' channels, HSE06 gave a value for 43, and was 0.13 eV off on average (7% of the gap). That missed our marks, but beat predicting no change between like cases. Against 24 measured levels of transition metals placed likewise, HSE06 was 0.18 eV off on average (13% of the gap). That passed our check. Against 9 measured levels in insulators, which are less surely assigned, HSE06 gave a value for 7, and was 0.54 eV off on average (8% of the insulator's calculated gap), mostly too low. That missed our marks, but beat predicting no change between like cases. Against 36 measured valence offsets at insulators, HSE06 was 0.73 eV off on average (36% of their size), mostly too low. That missed our marks, but beat predicting no change between like cases. HSE06's isotropic hyperfine couplings were a median of 22% from 9 measured ones. That missed our marks, but beat predicting no change between like cases. For HfO₂/SiO₂ on Si₀.₇₅Ge₀.₂₅(001), the HSE06 barrier for holes from amorphous HfO₂ into amorphous SiO₂, as a mean over its interfaces, is 0.54 eV (53%) under the median of 2 laboratories' measurements. "], "members": [{"member": "a dangling bond on Si, backed by one Ge, one O and one Si, at H102, 0.6 Å into the Si₀.₇₅Ge₀.₂₅ from interface 1, the upper (001) face of Si₀.₇₅Ge₀.₂₅ under SiO₂", "note": "At mid-gap HSE06 has the charge 0 when bare, and −1 with the passivant. The stack was built round an H atom at this site, so a larger passivant may have less room than one that was there as the insulator grew. In HSE06 the passivant isn't only a cap, as it also bonds to other atoms: in charge +1, Ge81; in charge −1, Si217. Such a charge's energies aren't those of one bond. With the passivant: In HSE06's charge +1 every held start rebonded, so that the defect left the site at which it was made, or spread into the glass. A level to a charge that stayed includes that rearrangement, which needn't be undone when the carrier returns.", "HSE06": 6.12, "HISS": 6.0, "r²SCAN": 6.48}, {"member": "a dangling bond on Si, backed by two Ge and one O, at H114, 0.4 Å into the Si₀.₇₅Ge₀.₂₅ from interface 4, the lower (001) face of Si₀.₇₅Ge₀.₂₅ under SiO₂", "note": "At mid-gap HSE06 has the charge 0 when bare, and −1 with the passivant. The stack was built round an H atom at this site, so a larger passivant may have less room than one that was there as the insulator grew. In HSE06 the passivant isn't only a cap, as it also bonds to other atoms: in charge −1, Si185. Such a charge's energies aren't those of one bond. With the passivant: In HSE06 these atoms have left their sites in the clean stack, by up to 1.5 Å: in charge −1, Si185. The energies and levels of such a charge include that rearrangement.", "HSE06": 6.4, "HISS": 6.26, "r²SCAN": 6.74}, {"member": "a dangling bond on Si, backed by two Ge and one Si, at H116, 0.6 Å into the Si₀.₇₅Ge₀.₂₅ from interface 4, the lower (001) face of Si₀.₇₅Ge₀.₂₅ under SiO₂", "note": "At mid-gap HSE06 has the charge 0 when bare, and −1 with the passivant. The stack was built round an H atom at this site, so a larger passivant may have less room than one that was there as the insulator grew. In HSE06 the passivant isn't only a cap, as it also bonds to other atoms: in charge −1, Si131. Such a charge's energies aren't those of one bond.", "HSE06": 7.51, "HISS": 7.58, "r²SCAN": 7.77}], "agreement": {"margin": 0.05, "all methods": {"on_each_member's_sign": {"agree": 3, "disagree": 0}, "on_each_pair's_order": {"agree": 3, "disagree": 0}}, "HISS against HSE06": {"on_each_member's_sign": {"agree": 3, "disagree": 0}, "on_each_pair's_order": {"agree": 3, "disagree": 0}, "mean_difference": -0.0633, "mean_absolute_difference_as_percent_of_the_mean_size": 1.6, "mean_absolute_difference_in_changes_between_members_as_percent_of_their_mean_size": 15.1}, "r²SCAN against HSE06": {"on_each_member's_sign": {"agree": 3, "disagree": 0}, "on_each_pair's_order": {"agree": 3, "disagree": 0}, "mean_difference": 0.32, "mean_absolute_difference_as_percent_of_the_mean_size": 4.8, "mean_absolute_difference_in_changes_between_members_as_percent_of_their_mean_size": 7.2}}}, {"quantity": "the energy that passivation takes up, in eV, with atoms exchanged with their elements and the Fermi level at mid-gap in Si₀.₇₅Ge₀.₂₅", "methods_and_checks": ["Plane-wave PAW DFT, with waves that fade out about a cutoff of 510 eV and end at 561, the one k-point (¼, ¼, ¼) and 0.01 eV of Gaussian smearing. The meta-GGA r²SCAN and the screened hybrid HSE06 each relaxed all the atoms, at a fixed lattice. The learned potential PET-MAD proposed the forms. Each defect is in its lowest held charge, and a group such as OH is whole unless a note says otherwise. A layer's band edges are calculated apart, in the same functional on a k-mesh, and lined up by the potential at its inner atoms. They are the bulk material's, and lack a thin layer's confinement, though a monolayer's are those of the lone sheet. A crystal's have r²SCAN's shift from spin–orbit coupling, which nothing else has, and a glass's lie in the tails of its bands. Against 10 measured activation energies of H₂'s reaction with dangling bonds and of the H's loss, with zero-point terms, HSE06 was 0.35 eV off on average (16% of their size). That missed our marks, but beat predicting no change between like cases. The others' mean misses were: HISS 0.36 eV (17%), r²SCAN 0.39 eV (18%). At the Si and Ge of a channel, its barriers counted from H₂ in the gas were on average 0.33 eV too low (21%), and its energies to free an H atom 0.48 eV too high (18%). Some of the measured barriers count from H₂ dissolved in the oxide, which could move that first error by 0.1 eV (6%) either way. Those are all in Si, SiGe, SiC or SiO₂, and no other material's, passivant's or step's energy was checked. r²SCAN's anharmonic X–H stretches were on average 2.6% from 12 measured ones, some of them on free surfaces. That failed our check, as it did no better between like cases than predicting no change. Against 10 measured levels of dangling bonds at Si and SiC under SiO₂, HSE06 was 0.58 eV off on average (28% of the gap). That failed our check, as it did no better between like cases than predicting no change. On Si its +1/0 levels were on average 0.31 eV too low (28%), and its 0/−1 levels 0.13 eV too high (12%). On SiC those of a C adatom over a second-layer C, which may not be the measured centre, were 2.01 eV too high (62%). Against 46 measured levels of main-group defects in bulk crystals, placed in the middle of such stacks' channels, HSE06 gave a value for 43, and was 0.13 eV off on average (7% of the gap). That missed our marks, but beat predicting no change between like cases. Against 24 measured levels of transition metals placed likewise, HSE06 was 0.18 eV off on average (13% of the gap). That passed our check. Against 9 measured levels in insulators, which are less surely assigned, HSE06 gave a value for 7, and was 0.54 eV off on average (8% of the insulator's calculated gap), mostly too low. That missed our marks, but beat predicting no change between like cases. Against 36 measured valence offsets at insulators, HSE06 was 0.73 eV off on average (36% of their size), mostly too low. That missed our marks, but beat predicting no change between like cases. HSE06's isotropic hyperfine couplings were a median of 22% from 9 measured ones. That missed our marks, but beat predicting no change between like cases. For HfO₂/SiO₂ on Si₀.₇₅Ge₀.₂₅(001), the HSE06 barrier for holes from amorphous HfO₂ into amorphous SiO₂, as a mean over its interfaces, is 0.54 eV (53%) under the median of 2 laboratories' measurements. "], "members": [{"member": "a dangling bond on Si, backed by one Ge, one O and one Si, at H102, 0.6 Å into the Si₀.₇₅Ge₀.₂₅ from interface 1, the upper (001) face of Si₀.₇₅Ge₀.₂₅ under SiO₂", "note": "At mid-gap HSE06 has the charge 0 when bare, and −1 with the passivant. The stack was built round an H atom at this site, so a larger passivant may have less room than one that was there as the insulator grew. In HSE06 the passivant isn't only a cap, as it also bonds to other atoms: in charge +1, Ge81; in charge −1, Si217. Such a charge's energies aren't those of one bond. With the passivant: In HSE06's charge +1 every held start rebonded, so that the defect left the site at which it was made, or spread into the glass. A level to a charge that stayed includes that rearrangement, which needn't be undone when the carrier returns.", "HSE06": -3.4, "HISS": -3.47, "r²SCAN": -3.65}, {"member": "a dangling bond on Si, backed by two Ge and one O, at H114, 0.4 Å into the Si₀.₇₅Ge₀.₂₅ from interface 4, the lower (001) face of Si₀.₇₅Ge₀.₂₅ under SiO₂", "note": "At mid-gap HSE06 has the charge 0 when bare, and −1 with the passivant. The stack was built round an H atom at this site, so a larger passivant may have less room than one that was there as the insulator grew. In HSE06 the passivant isn't only a cap, as it also bonds to other atoms: in charge −1, Si185. Such a charge's energies aren't those of one bond. With the passivant: In HSE06 these atoms have left their sites in the clean stack, by up to 1.5 Å: in charge −1, Si185. The energies and levels of such a charge include that rearrangement.", "HSE06": -3.68, "HISS": -3.73, "r²SCAN": -3.91}, {"member": "a dangling bond on Si, backed by two Ge and one Si, at H116, 0.6 Å into the Si₀.₇₅Ge₀.₂₅ from interface 4, the lower (001) face of Si₀.₇₅Ge₀.₂₅ under SiO₂", "note": "At mid-gap HSE06 has the charge 0 when bare, and −1 with the passivant. The stack was built round an H atom at this site, so a larger passivant may have less room than one that was there as the insulator grew. In HSE06 the passivant isn't only a cap, as it also bonds to other atoms: in charge −1, Si131. Such a charge's energies aren't those of one bond.", "HSE06": -4.8, "HISS": -5.05, "r²SCAN": -4.94}], "agreement": {"margin": 0.05, "all methods": {"on_each_member's_sign": {"agree": 3, "disagree": 0}, "on_each_pair's_order": {"agree": 3, "disagree": 0}}, "HISS against HSE06": {"on_each_member's_sign": {"agree": 3, "disagree": 0}, "on_each_pair's_order": {"agree": 3, "disagree": 0}, "mean_difference": -0.123, "mean_absolute_difference_as_percent_of_the_mean_size": 3.1, "mean_absolute_difference_in_changes_between_members_as_percent_of_their_mean_size": 14.3}, "r²SCAN against HSE06": {"on_each_member's_sign": {"agree": 3, "disagree": 0}, "on_each_pair's_order": {"agree": 3, "disagree": 0}, "mean_difference": -0.207, "mean_absolute_difference_as_percent_of_the_mean_size": 5.2, "mean_absolute_difference_in_changes_between_members_as_percent_of_their_mean_size": 7.9}}}, {"quantity": "the level +1/0 with the passivant, in eV over the valence edge of Si₀.₇₅Ge₀.₂₅", "methods_and_checks": ["Plane-wave PAW DFT, with waves that fade out about a cutoff of 510 eV and end at 561, the one k-point (¼, ¼, ¼) and 0.01 eV of Gaussian smearing. The meta-GGA r²SCAN and the screened hybrid HSE06 each relaxed all the atoms, at a fixed lattice. The learned potential PET-MAD proposed the forms. Each defect is in its lowest held charge, and a group such as OH is whole unless a note says otherwise. A layer's band edges are calculated apart, in the same functional on a k-mesh, and lined up by the potential at its inner atoms. They are the bulk material's, and lack a thin layer's confinement, though a monolayer's are those of the lone sheet. A crystal's have r²SCAN's shift from spin–orbit coupling, which nothing else has, and a glass's lie in the tails of its bands. Against 10 measured activation energies of H₂'s reaction with dangling bonds and of the H's loss, with zero-point terms, HSE06 was 0.35 eV off on average (16% of their size). That missed our marks, but beat predicting no change between like cases. The others' mean misses were: HISS 0.36 eV (17%), r²SCAN 0.39 eV (18%). At the Si and Ge of a channel, its barriers counted from H₂ in the gas were on average 0.33 eV too low (21%), and its energies to free an H atom 0.48 eV too high (18%). Some of the measured barriers count from H₂ dissolved in the oxide, which could move that first error by 0.1 eV (6%) either way. Those are all in Si, SiGe, SiC or SiO₂, and no other material's, passivant's or step's energy was checked. r²SCAN's anharmonic X–H stretches were on average 2.6% from 12 measured ones, some of them on free surfaces. That failed our check, as it did no better between like cases than predicting no change. Against 10 measured levels of dangling bonds at Si and SiC under SiO₂, HSE06 was 0.58 eV off on average (28% of the gap). That failed our check, as it did no better between like cases than predicting no change. On Si its +1/0 levels were on average 0.31 eV too low (28%), and its 0/−1 levels 0.13 eV too high (12%). On SiC those of a C adatom over a second-layer C, which may not be the measured centre, were 2.01 eV too high (62%). Against 46 measured levels of main-group defects in bulk crystals, placed in the middle of such stacks' channels, HSE06 gave a value for 43, and was 0.13 eV off on average (7% of the gap). That missed our marks, but beat predicting no change between like cases. Against 24 measured levels of transition metals placed likewise, HSE06 was 0.18 eV off on average (13% of the gap). That passed our check. Against 9 measured levels in insulators, which are less surely assigned, HSE06 gave a value for 7, and was 0.54 eV off on average (8% of the insulator's calculated gap), mostly too low. That missed our marks, but beat predicting no change between like cases. Against 36 measured valence offsets at insulators, HSE06 was 0.73 eV off on average (36% of their size), mostly too low. That missed our marks, but beat predicting no change between like cases. HSE06's isotropic hyperfine couplings were a median of 22% from 9 measured ones. That missed our marks, but beat predicting no change between like cases. For HfO₂/SiO₂ on Si₀.₇₅Ge₀.₂₅(001), the HSE06 barrier for holes from amorphous HfO₂ into amorphous SiO₂, as a mean over its interfaces, is 0.54 eV (53%) under the median of 2 laboratories' measurements. "], "members": [{"member": "a dangling bond on Si, backed by one Ge, one O and one Si, at H102, 0.6 Å into the Si₀.₇₅Ge₀.₂₅ from interface 1, the upper (001) face of Si₀.₇₅Ge₀.₂₅ under SiO₂", "note": "In HSE06 these two charges are never the lowest together. The stack was built round an H atom at this site, so a larger passivant may have less room than one that was there as the insulator grew. In HSE06 the passivant isn't only a cap, as it also bonds to other atoms: in charge +1, Ge81; in charge −1, Si217. Such a charge's energies aren't those of one bond. With the passivant: In HSE06's charge +1 every held start rebonded, so that the defect left the site at which it was made, or spread into the glass. A level to a charge that stayed includes that rearrangement, which needn't be undone when the carrier returns.", "HSE06": 1.06, "HISS": 1.33, "TASK": 0.47, "r²SCAN": 0.54}, {"member": "a dangling bond on Si, backed by two Ge and one O, at H114, 0.4 Å into the Si₀.₇₅Ge₀.₂₅ from interface 4, the lower (001) face of Si₀.₇₅Ge₀.₂₅ under SiO₂", "note": "In HSE06 these two charges are never the lowest together. The stack was built round an H atom at this site, so a larger passivant may have less room than one that was there as the insulator grew. In HSE06 the passivant isn't only a cap, as it also bonds to other atoms: in charge −1, Si185. Such a charge's energies aren't those of one bond. With the passivant: In HSE06 these atoms have left their sites in the clean stack, by up to 1.5 Å: in charge −1, Si185. The energies and levels of such a charge include that rearrangement.", "HSE06": -0.21, "HISS": -0.26}], "agreement": {"margin": 0.05, "HISS against HSE06": {"on_each_member's_sign": {"agree": 2, "disagree": 0}, "on_each_pair's_order": {"agree": 1, "disagree": 0}, "mean_difference": 0.11, "mean_absolute_difference_as_percent_of_the_mean_size": 25.2, "mean_absolute_difference_in_changes_between_members_as_percent_of_their_mean_size": 25.2}}}, {"quantity": "the level +1/−1 with the passivant, in eV over the valence edge of Si₀.₇₅Ge₀.₂₅", "methods_and_checks": ["Plane-wave PAW DFT, with waves that fade out about a cutoff of 510 eV and end at 561, the one k-point (¼, ¼, ¼) and 0.01 eV of Gaussian smearing. The meta-GGA r²SCAN and the screened hybrid HSE06 each relaxed all the atoms, at a fixed lattice. The learned potential PET-MAD proposed the forms. Each defect is in its lowest held charge, and a group such as OH is whole unless a note says otherwise. A layer's band edges are calculated apart, in the same functional on a k-mesh, and lined up by the potential at its inner atoms. They are the bulk material's, and lack a thin layer's confinement, though a monolayer's are those of the lone sheet. A crystal's have r²SCAN's shift from spin–orbit coupling, which nothing else has, and a glass's lie in the tails of its bands. Against 10 measured activation energies of H₂'s reaction with dangling bonds and of the H's loss, with zero-point terms, HSE06 was 0.35 eV off on average (16% of their size). That missed our marks, but beat predicting no change between like cases. The others' mean misses were: HISS 0.36 eV (17%), r²SCAN 0.39 eV (18%). At the Si and Ge of a channel, its barriers counted from H₂ in the gas were on average 0.33 eV too low (21%), and its energies to free an H atom 0.48 eV too high (18%). Some of the measured barriers count from H₂ dissolved in the oxide, which could move that first error by 0.1 eV (6%) either way. Those are all in Si, SiGe, SiC or SiO₂, and no other material's, passivant's or step's energy was checked. r²SCAN's anharmonic X–H stretches were on average 2.6% from 12 measured ones, some of them on free surfaces. That failed our check, as it did no better between like cases than predicting no change. Against 10 measured levels of dangling bonds at Si and SiC under SiO₂, HSE06 was 0.58 eV off on average (28% of the gap). That failed our check, as it did no better between like cases than predicting no change. On Si its +1/0 levels were on average 0.31 eV too low (28%), and its 0/−1 levels 0.13 eV too high (12%). On SiC those of a C adatom over a second-layer C, which may not be the measured centre, were 2.01 eV too high (62%). Against 46 measured levels of main-group defects in bulk crystals, placed in the middle of such stacks' channels, HSE06 gave a value for 43, and was 0.13 eV off on average (7% of the gap). That missed our marks, but beat predicting no change between like cases. Against 24 measured levels of transition metals placed likewise, HSE06 was 0.18 eV off on average (13% of the gap). That passed our check. Against 9 measured levels in insulators, which are less surely assigned, HSE06 gave a value for 7, and was 0.54 eV off on average (8% of the insulator's calculated gap), mostly too low. That missed our marks, but beat predicting no change between like cases. Against 36 measured valence offsets at insulators, HSE06 was 0.73 eV off on average (36% of their size), mostly too low. That missed our marks, but beat predicting no change between like cases. HSE06's isotropic hyperfine couplings were a median of 22% from 9 measured ones. That missed our marks, but beat predicting no change between like cases. For HfO₂/SiO₂ on Si₀.₇₅Ge₀.₂₅(001), the HSE06 barrier for holes from amorphous HfO₂ into amorphous SiO₂, as a mean over its interfaces, is 0.54 eV (53%) under the median of 2 laboratories' measurements. "], "members": [{"member": "a dangling bond on Si, backed by one Ge, one O and one Si, at H102, 0.6 Å into the Si₀.₇₅Ge₀.₂₅ from interface 1, the upper (001) face of Si₀.₇₅Ge₀.₂₅ under SiO₂", "note": "The stack was built round an H atom at this site, so a larger passivant may have less room than one that was there as the insulator grew. In HSE06 the passivant isn't only a cap, as it also bonds to other atoms: in charge +1, Ge81; in charge −1, Si217. Such a charge's energies aren't those of one bond. With the passivant: In HSE06's charge +1 every held start rebonded, so that the defect left the site at which it was made, or spread into the glass. A level to a charge that stayed includes that rearrangement, which needn't be undone when the carrier returns.", "HSE06": 0.35, "HISS": 0.52, "TASK": 0.07, "r²SCAN": 0.09}, {"member": "a dangling bond on Si, backed by two Ge and one O, at H114, 0.4 Å into the Si₀.₇₅Ge₀.₂₅ from interface 4, the lower (001) face of Si₀.₇₅Ge₀.₂₅ under SiO₂", "note": "The stack was built round an H atom at this site, so a larger passivant may have less room than one that was there as the insulator grew. In HSE06 the passivant isn't only a cap, as it also bonds to other atoms: in charge −1, Si185. Such a charge's energies aren't those of one bond. With the passivant: In HSE06 these atoms have left their sites in the clean stack, by up to 1.5 Å: in charge −1, Si185. The energies and levels of such a charge include that rearrangement.", "HSE06": -0.24, "HISS": -0.24}], "agreement": {"margin": 0.05, "HISS against HSE06": {"on_each_member's_sign": {"agree": 2, "disagree": 0}, "on_each_pair's_order": {"agree": 1, "disagree": 0}, "mean_difference": 0.085, "mean_absolute_difference_as_percent_of_the_mean_size": 28.8, "mean_absolute_difference_in_changes_between_members_as_percent_of_their_mean_size": 28.8}}}, {"quantity": "the level 0/−1 with the passivant, in eV over the valence edge of Si₀.₇₅Ge₀.₂₅", "methods_and_checks": ["Plane-wave PAW DFT, with waves that fade out about a cutoff of 510 eV and end at 561, the one k-point (¼, ¼, ¼) and 0.01 eV of Gaussian smearing. The meta-GGA r²SCAN and the screened hybrid HSE06 each relaxed all the atoms, at a fixed lattice. The learned potential PET-MAD proposed the forms. Each defect is in its lowest held charge, and a group such as OH is whole unless a note says otherwise. A layer's band edges are calculated apart, in the same functional on a k-mesh, and lined up by the potential at its inner atoms. They are the bulk material's, and lack a thin layer's confinement, though a monolayer's are those of the lone sheet. A crystal's have r²SCAN's shift from spin–orbit coupling, which nothing else has, and a glass's lie in the tails of its bands. Against 10 measured activation energies of H₂'s reaction with dangling bonds and of the H's loss, with zero-point terms, HSE06 was 0.35 eV off on average (16% of their size). That missed our marks, but beat predicting no change between like cases. The others' mean misses were: HISS 0.36 eV (17%), r²SCAN 0.39 eV (18%). At the Si and Ge of a channel, its barriers counted from H₂ in the gas were on average 0.33 eV too low (21%), and its energies to free an H atom 0.48 eV too high (18%). Some of the measured barriers count from H₂ dissolved in the oxide, which could move that first error by 0.1 eV (6%) either way. Those are all in Si, SiGe, SiC or SiO₂, and no other material's, passivant's or step's energy was checked. r²SCAN's anharmonic X–H stretches were on average 2.6% from 12 measured ones, some of them on free surfaces. That failed our check, as it did no better between like cases than predicting no change. Against 10 measured levels of dangling bonds at Si and SiC under SiO₂, HSE06 was 0.58 eV off on average (28% of the gap). That failed our check, as it did no better between like cases than predicting no change. On Si its +1/0 levels were on average 0.31 eV too low (28%), and its 0/−1 levels 0.13 eV too high (12%). On SiC those of a C adatom over a second-layer C, which may not be the measured centre, were 2.01 eV too high (62%). Against 46 measured levels of main-group defects in bulk crystals, placed in the middle of such stacks' channels, HSE06 gave a value for 43, and was 0.13 eV off on average (7% of the gap). That missed our marks, but beat predicting no change between like cases. Against 24 measured levels of transition metals placed likewise, HSE06 was 0.18 eV off on average (13% of the gap). That passed our check. Against 9 measured levels in insulators, which are less surely assigned, HSE06 gave a value for 7, and was 0.54 eV off on average (8% of the insulator's calculated gap), mostly too low. That missed our marks, but beat predicting no change between like cases. Against 36 measured valence offsets at insulators, HSE06 was 0.73 eV off on average (36% of their size), mostly too low. That missed our marks, but beat predicting no change between like cases. HSE06's isotropic hyperfine couplings were a median of 22% from 9 measured ones. That missed our marks, but beat predicting no change between like cases. For HfO₂/SiO₂ on Si₀.₇₅Ge₀.₂₅(001), the HSE06 barrier for holes from amorphous HfO₂ into amorphous SiO₂, as a mean over its interfaces, is 0.54 eV (53%) under the median of 2 laboratories' measurements. "], "members": [{"member": "a dangling bond on Si, backed by one Ge, one O and one Si, at H102, 0.6 Å into the Si₀.₇₅Ge₀.₂₅ from interface 1, the upper (001) face of Si₀.₇₅Ge₀.₂₅ under SiO₂", "note": "In HSE06 these two charges are never the lowest together. The stack was built round an H atom at this site, so a larger passivant may have less room than one that was there as the insulator grew. In HSE06 the passivant isn't only a cap, as it also bonds to other atoms: in charge +1, Ge81; in charge −1, Si217. Such a charge's energies aren't those of one bond. With the passivant: In HSE06's charge +1 every held start rebonded, so that the defect left the site at which it was made, or spread into the glass. A level to a charge that stayed includes that rearrangement, which needn't be undone when the carrier returns.", "HSE06": -0.36, "HISS": -0.29, "TASK": -0.32, "r²SCAN": -0.37}, {"member": "a dangling bond on Si, backed by two Ge and one O, at H114, 0.4 Å into the Si₀.₇₅Ge₀.₂₅ from interface 4, the lower (001) face of Si₀.₇₅Ge₀.₂₅ under SiO₂", "note": "In HSE06 these two charges are never the lowest together. The stack was built round an H atom at this site, so a larger passivant may have less room than one that was there as the insulator grew. In HSE06 the passivant isn't only a cap, as it also bonds to other atoms: in charge −1, Si185. Such a charge's energies aren't those of one bond. With the passivant: In HSE06 these atoms have left their sites in the clean stack, by up to 1.5 Å: in charge −1, Si185. The energies and levels of such a charge include that rearrangement.", "HSE06": -0.27, "HISS": -0.22, "TASK": -0.19, "r²SCAN": -0.32}], "agreement": {"margin": 0.05, "HISS against HSE06": {"on_each_member's_sign": {"agree": 2, "disagree": 0}, "on_each_pair's_order": {"agree": 1, "disagree": 0}, "mean_difference": 0.06, "mean_absolute_difference_as_percent_of_the_mean_size": 19.0, "mean_absolute_difference_in_changes_between_members_as_percent_of_their_mean_size": 22.2}, "TASK against HSE06": {"on_each_member's_sign": {"agree": 2, "disagree": 0}, "on_each_pair's_order": {"agree": 1, "disagree": 0}, "mean_difference": 0.06, "mean_absolute_difference_as_percent_of_the_mean_size": 19.0, "mean_absolute_difference_in_changes_between_members_as_percent_of_their_mean_size": 44.4}, "r²SCAN against HSE06": {"on_each_member's_sign": {"agree": 2, "disagree": 0}, "on_each_pair's_order": {"agree": 0, "disagree": 0, "too_close_to_tell": 1}, "mean_difference": -0.03, "mean_absolute_difference_as_percent_of_the_mean_size": 9.5, "mean_absolute_difference_in_changes_between_members_as_percent_of_their_mean_size": 44.4}}}]}